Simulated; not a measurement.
{"formula": "La2Ti2SiO9", "space_group": "C2/m", "property": "point defect", "of": {"defect": "Ti on Si's site"}, "method": {"name": "r²SCAN supercell at one k-point, searched from several starting structures in PBEsol, relaxed in VASP, given its energies by single points in our DFT code, corrected for its size, and set against HSE06's band edges", "program": "VASP 6.6.1 for the supercells' structures, with our DFT code for their energies, our DFT code for the band edges and the permittivity, and pydefect 0.10.1 for the correction", "known_error": "This sort of defect wasn't checked systematically, but donors' levels deeper than 0.1 eV were 0.4 eV from measured ones on average, and anion vacancies' 0.6 eV, and localised holes were up to 0.8 eV too deep; formation energies were 0.5 eV off for Schottky and Frenkel pairs, nearly all in halides, and a like calculation of neutral oxygen vacancies was 0.8 eV off. All those tests but the oxygen vacancies' had VASP's energies for the supercells, and not our DFT code's. The cells weren't relaxed again in our DFT code, which would usually change the energies only slightly."}, "notes": ["Charges from +4 to −2 were calculated, in a supercell of 84 atoms whose images lie 9.6 Å apart. There, at one mean-value k-point, away from Γ, VASP relaxed 22 defect structures with PBEsol, and then, with r²SCAN, the best at each charge that the defect held. A relaxation stops, often at its first step in the second functional, once it is predicted to gain under 4 meV more in the first or 8 meV in the second, and that gain is counted. One that runs out of steps may have up to 50 meV left. The size correction (after Kumagai and Oba) uses a static permittivity of 26 to 40 by axis.", "Where Ti has a partly filled d or f shell, its levels are less sure, since r²SCAN misplaces such a shell.", "The remaining notes are on the crystal's structure and ground state.", "In a wide-gap oxide of Ti, V, Nb, Ta, Mo or W, the gap in r²SCAN is typically 0 to 15% below the measured edge of absorption, by our tests."], "caution": "Some of these results are doubtful; see the notes after them.", "structure": {"cell": {"a": 17.025, "b": 5.744, "c": 7.66, "beta": 111.09}, "sites": [["La", "4i", 0.1057, 0, 0.6947], ["La", "4i", 0.2114, 0, 0.3042], ["Ti", "4g", 0, 0.2412, 0], ["Ti", "4i", 0.4187, 0, 0.5523], ["Si", "4i", 0.3382, 0, 0.0208], ["O", "4h", 0, 0.2783, 0.5], ["O", "4i", 0.0242, 0, 0.1779], ["O", "4i", 0.2451, 0, 0.8695], ["O", "4i", 0.3463, 0, 0.2368], ["O", "4i", 0.4726, 0, 0.814], ["O", "8j", 0.1169, 0.2576, 0.0126], ["O", "8j", 0.1605, 0.2604, 0.4819]], "relaxed_in": "r²SCAN", "starting_structure": "a measured one from the Crystallography Open Database"}, "values": {"host_band_gap_eV": 4.25, "stable_charges": null, "transition_levels": [{"charges": "+4/+1", "above_valence_band_eV": null, "below_conduction_band_eV": null}, {"charges": "+1/0", "above_valence_band_eV": null, "below_conduction_band_eV": null}], "formation_energy_with_fermi_level_at_valence_band_top_eV": {"+4": null, "+3": null, "+2": null, "+1": null, "0": 0.62}, "formation_energy_with_fermi_level_in_mid_gap_eV": 0.62, "growth_for_these_energies": {"favours_the_defect": "most", "chemical_potentials_from_elements_at_0_K_eV": {"Ti": -1.94, "Si": -1.2}, "in_equilibrium_with": ["solid La₂Ti₄O₁₁ (structure by analogy)", "solid La₂Ti₂O₇ from the Materials Project"]}, "opposite_growth": {"chemical_potentials_from_elements_at_0_K_eV": {"Ti": -7.8, "Si": -6.86}, "in_equilibrium_with": ["solid La₂Si₂O₇ from the Materials Project", "solid SiO₂ from the Materials Project"], "adds_to_formation_energy_eV": 0.2}, "unpaired_electrons": {"+4": null, "+1": 1, "0": 0}}, "ground_state": {"method": "r²SCAN", "program": "our DFT code", "energy_above_hull_meV_per_atom": 0, "magnetic_order": "none"}, "notes_on_the_results": {"notes": ["Aligned by the mean electrostatic potential, HSE06's valence-band top lies 0.67 eV below r²SCAN's, and its conduction-band bottom 0.51 eV above r²SCAN's, whose gap is 3.07 eV with the supercell's settings. Unless it is said below, a deep level stays put while those edges move, so its depth changes by that edge's shift.", "The formation energies and levels are from single points in our DFT code with r²SCAN, at the same k-point, on the structures that VASP relaxed: the perfect cell's and the defect's at charges of +4, +3, +2 and 0, and also as the trapped hole distorts it. The elements' energies are our DFT code's too, as the chemical potentials are. The structures, the spins, the orbitals that decide which states count and the relaxation that follows a capture are VASP's. So are r²SCAN's own gap and band edges above, and the energy by which the perfect crystal traps a carrier, which therefore compares only roughly with the energies here.", "At a charge of 0, it has 4 O at 1.75 to 1.85 Å, where Si had 4 O at 1.59 to 1.65 Å. At a charge of +4, with two unpaired electrons and 84% of the atoms' spin on four O, it has 6 O at 1.80 to 2.19 Å, where Si had 4 O at 1.59 to 1.65 Å, and lies 0.8 Å off the site, and one O atom has moved 1.0 Å off its site, and two O have formed a bond of 1.35 Å. At a charge of +1 the defect has the localised hole. 66% of its orbital is on one O, with 13% on another O and 6% on one Ti nearby. The first O's bond to Ti, of 1.88 Å, lengthens by 0.17 Å, and its 3 bonds to La, of 2.36 to 2.69 Å, change by between −0.05 and +0.23 Å. Farther out, two O at 2.54 to 5.61 Å move most, by 0.35 Å inwards.", "The following capture's numbers are only for information, and aren't settled, since the energy of one of its two charges isn't. At a charge of +1 the defect can capture an electron from the conduction-band bottom, which frees 3.35 eV. The atoms then move, by 5.6 amu^½ Å in mass-weighted distance, and give 1.34 eV to phonons, so the emission peaks at 2.02 eV. Of that relaxation, 0.32 eV is the correction for the cell's size, mostly for the ions' polarisation beyond it. The motion and its forces are only those within the cell. By the forces that set off that motion, the phonons' mean energy is 55 meV, and so the Huang–Rhys factor is 24. That makes the band 0.64 eV wide at half its height in the cold, and 0.72 eV at 300 K. The two states' parabolas cross 0.76 eV up, which is the classical barrier to capture without light. Any error in HSE06's gap passes into these energies.", "A hole traps itself beside it by 0.87 eV, and in the perfect crystal by 0.75 eV, both by VASP, so the defect hardly binds it, and the energy and levels at a charge of +1 aren't counted.", "These numbers aren't settled, and are only for information. With the Fermi level at the valence-band top, the formation energy came out at −0.28 eV at a charge of +1. A localised carrier's energy is from an orbital of the distorted cell without it, and moves with its band edge from r²SCAN to HSE06.", "O₂ is taken as no richer than at 1000 K and 1 bar, and all else is at 0 K. With the Fermi level near enough to the valence-band top its energy is below zero, so it would form until it had pushed the Fermi level back.", "Each charge's spin was chosen at a k-point that splits degenerate levels, and in PBEsol unless another came close there, so a higher one may be the true one. An electron that might trap itself beside it wasn't sought. Only the nearest neighbours are listed, so longer bonds may be left out. In such a compound of Ti, HSE06's gap may be too wide as well as too narrow, and the levels' depths err with it. The edges' error also passes into the formation energies of charged states, and of those with a shallow or localised carrier.", "With two or more holes, this defect may have a lower structure than the search found, since the atoms around it can then bond or move in more ways than were tried. So the values that this is likeliest to change aren't given, and the others are for the structures that were found."]}, "run_times": {"this_property": ["Our DFT code, r²SCAN single point (28 atoms, 36 k-points): 7 s on 16 vCPUs (AMD EPYC).", "Our DFT code, HSE06 single point with band energies (28 atoms, 16 k-points, bands at 2 k-points): 2.2 min on 16 vCPUs (AMD EPYC).", "Our DFT code, r²SCAN single point with band energies (28 atoms, 60 k-points, bands at 4 k-points): 20 s on 4 vCPUs (AMD EPYC 9R45).", "Our DFT code, r²SCAN DFPT Γ-point phonons, permittivity and Born charges with their ground state (28 atoms, 36 k-points, further k-points of its own for the field's response): 93 s on 16 vCPUs (AMD EPYC).", "pydefect, finite-size charge corrections, 29 runs: 2 to 5 s each on 4 vCPUs, summing to 74 s.", "Our DFT code, r²SCAN single point, 6 runs (84 atoms, 1 k-point): from 36 s to 98 s on 4 vCPUs (Intel Xeon), summing to 6.2 min.", "Our DFT code, r²SCAN single point with band energies (28 atoms, 60 k-points, bands at 13 k-points): 69 s on 4 vCPUs (Intel Xeon).", "Its runs, timed or not, include those on the perfect crystal, and any on an element, but not those behind its hull of competing phases."]}}